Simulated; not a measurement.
{"formula": "Sc2TiNi4Ge4", "space_group": "Immm", "property": "relaxed structure and formation energy", "method": {"name": "r²SCAN", "program": "dft", "known_error": "On alloys and other crystals with few anions or none in our tests, it missed measured formation enthalpies by 0.05 eV per atom and volumes by 1.5% on average. Its competing phases and elements may have used any of our builds. Put on one zero, their energies agreed within 0.13 meV per atom in nine of ten, but about one magnetic run in fifty ended in another state."}, "notes": ["A learned potential took the relaxation's first steps, and DFT finished it. No distortion of lower symmetry was looked for, except any that an order of spins or orbitals brings, so the crystal may be unstable against one.", "The hull is built from a list of measured and predicted phases of these elements, in the same method. Most of those were relaxed by a learned potential and then loosely by DFT, which in a few left the potential's cell as it was.", "In our tests the cohesive energies of 22 transition metals missed by 0.4 eV per atom on average, and a compound carries its elements' errors in proportion.", "The states at the Fermi level are averaged over about 0.1 eV.", "A label such as Ge1 counts that element's sites, in the structure's order.", "Our list of phases has no other structure of this formula, so none was compared."], "caution": "Some of these results are doubtful; see the notes after them.", "structure": {"cell": {"a": 3.864, "b": 6.478, "c": 12.766}, "sites": [["Sc", "4i", 0, 0, 0.373], ["Ti", "2b", 0, 0.5, 0.5], ["Ni", "8l", 0, 0.198, 0.1787], ["Ge", "4g", 0, 0.2912, 0], ["Ge", "4j", 0.5, 0, 0.2132]], "relaxed_in": "r²SCAN", "before_relaxation": {"source": "a calculated one from the Open Quantum Materials Database", "space_group": "Immm", "cell": {"a": 3.897, "b": 6.514, "c": 12.874}, "sites": [["Sc", "4i", 0, 0, 0.3736], ["Ti", "2b", 0, 0.5, 0.5], ["Ni", "8l", 0, 0.1984, 0.178], ["Ge", "4g", 0, 0.2903, 0], ["Ge", "4j", 0.5, 0, 0.2131]]}}, "values": {"formation_energy_eV_per_atom": -0.682, "energy_above_hull_meV_per_atom": 48, "cohesive_energy_eV_per_atom": 4.94, "band_gap_eV": 0.0, "states_at_fermi_level_per_eV_per_atom": 0.59, "unenhanced_sommerfeld_coefficient_mJ_per_K2_per_mol_of_atoms": 1.39, "density_g_per_cm3": 6.89, "volume_Å3_per_atom": 14.52, "magnetic_order": "ferromagnetic", "kind_of_order_is_decided_in_this_method": false, "net_moment_μB_per_formula_unit": 0.46, "dimensions_of_bonding": 3, "is_polar": false, "nearest_neighbours_Å": {"Ni–Ge": 2.36, "Ti–Ge": 2.7, "Sc–Ni": 2.79}, "neighbours": {"Sc": "6 Ni (2 at 2.79 and 4 at 2.83 Å), 6 Ge (2 at 2.81 and 4 at 2.86 Å) and 1 Sc at 3.24 Å", "Ti": "6 Ge (4 at 2.70 and 2 at 2.72 Å) [octahedron]", "Ni": "4 Ge (3 at 2.36 and 1 at 2.39 Å), 3 Ni (1 at 2.57 and 2 at 2.74 Å) and 3 Sc (1 at 2.79 and 2 at 2.83 Å)", "Ge1": "2 Ni at 2.36 Å (150° apart), 2 Ti at 2.70 Å, 1 Ge at 2.71 Å and 4 Sc at 2.86 Å", "Ge2": "6 Ni (4 at 2.36 and 2 at 2.39 Å), 1 Ti at 2.72 Å and 2 Sc at 2.81 Å"}, "shortest_distances_of_other_pairs_Å": {"Ti–Ni": 3.25, "Sc–Ti": 3.62, "Ti–Ti": 3.86}, "lowest_mixture_of_other_formulas": [{"formula": "Sc3Ni4Ge4", "space_group": "Immm", "share_of_atoms": 0.667, "formation_energy_eV_per_atom": -0.764, "structure_is_from": "the Materials Project"}, {"formula": "TiNiGe", "space_group": "F-43m", "share_of_atoms": 0.273, "formation_energy_eV_per_atom": -0.749, "structure_is_by_analogy": true}, {"formula": "NiGe", "space_group": "Pnma", "share_of_atoms": 0.061, "formation_energy_eV_per_atom": -0.263, "structure_is_from": "the Materials Project"}], "energy_above_that_mixture_meV_per_atom": 48}, "notes_on_the_results": {"notes": ["Another state ties with parallel spins, which are shown by convention.", "The formation energy is relative to hcp Sc (ferromagnetic in r²SCAN, unlike the real metal; the moments lower that metal by about 40 meV per Sc atom), ω-Ti (lower in r²SCAN than its usual form), ferromagnetic fcc Ni and diamond Ge.", "The magnetic order is undecided, since the lowest states are too close to rank with confidence. DFT often gives a metal weak moments that the real one lacks, so this one's may not be real."]}, "run_times": {"relaxation_and_ground_state": ["The learned potential PET-OMat, first guess at the structure, which DFT may not use (11 atoms): 8 s on 4 vCPUs (Intel Xeon).", "r²SCAN single point, 5 runs (11 atoms): from 13 s (192 k-points, light settings) to 30 s (288 k-points, spin-polarised, light settings) on 4 vCPUs (AMD EPYC), summing to 1.9 min.", "r²SCAN single point, 8 runs (spin-polarised): from 22 s (22 atoms, 96 k-points, light settings) to 89 s (22 atoms, 120 k-points, light settings) on 16 vCPUs (AMD EPYC), summing to 5.8 min.", "r²SCAN relaxation (11 atoms, 240 k-points, spin-polarised, 4 steps): 15 s on 16 vCPUs (AMD EPYC).", "r²SCAN single point with band energies (11 atoms, 768 k-points, bands at 210 k-points, spin-polarised): 37 s on 16 vCPUs (AMD EPYC).", "Together these used 1.9 vCPU-hours."]}}